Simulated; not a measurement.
{"formula": "Ti4Ni2O", "space_group": "Fd-3m", "property": "phonon-limited electrical resistivity", "method": {"name": "An attempt at harmonic phonons and their coupling to the electrons by linear response in r²SCAN, without spin–orbit coupling, and then at the Boltzmann equation, whose result our own script scales to the converged plasma energy", "program": "dft", "known_error": "In our tests it gave 0.35 to 1.6 times the measured resistivities of 37 compounds, and typically 0.85 times."}, "notes": ["The DFT code relaxed the crystal again in r²SCAN, where its volume is 0.8% smaller and its atoms move by up to 0.10 Å. Linear response gave its harmonic phonons and their coupling to the electrons, on a mesh that stands for a supercell 11 Å wide. The electrons' smearing of 0.4 eV, with which the phonons were calculated, can hide a weak charge-density wave. For the sums over the Fermi surface, the phonons and their coupling were interpolated onto a much denser mesh.", "The remaining notes are on the crystal's structure and ground state.", "r²SCAN can give a metal moments that are too large, or that the real one lacks, and can choose the wrong order."], "caution": "Some of these results are doubtful; see the notes after them.", "values": {"resistivity_300K_microohm_cm": null}, "structure": {"origin_choice": 2, "cell": {"a": 11.285}, "sites": [["Ti", "16c", 0, 0, 0], ["Ti", "48f", 0.4416, 0.125, 0.125], ["Ni", "32e", 0.207, 0.207, 0.207], ["O", "16d", 0.5, 0.5, 0.5]], "relaxed_in": "r²SCAN", "starting_structure": "a measured one from the Crystallography Open Database"}, "ground_state": {"method": "r²SCAN", "program": "dft", "energy_above_hull_meV_per_atom": 0, "magnetic_order": "ferromagnetic"}, "notes_on_the_results": {"notes": ["No value is given. The ground state has moments, which a run in PBEsol didn't keep, and this calculation is of the crystal without them.", "It is a semimetal or a poor metal, with a plasma energy of 1.4 eV in r²SCAN, whose few carriers depend too much on the functional and the mesh. Its electrons' mean free path would be only a few atomic spacings, where the Boltzmann equation fails. The run's numbers follow all the same. They may be far off.", "By the Boltzmann equation, phonons give a perfect crystal 435 μΩ cm at 300 K.", "Carriers, in r²SCAN: a plasma energy of 1.38 eV, 1.39 states per eV per atom at the Fermi level, and a root mean square speed of 0.08 × 10⁶ m/s. The density of states is averaged over much less than 0.1 eV, and a mean over that range differs from it.", "Scattering: λ = 1.75, and λ_tr = 1.67 with each collision counted by how much it turns the current. Half of λ_tr comes from phonons under 14.1 meV. The lifetime, by Drude's formula, is 5.90 fs.", "In μΩ cm, the resistivity is 1207 λ_tr over the square of the plasma energy in eV, times 0.96 for how fully 300 K excites the phonons, and times 0.43 for the rest: the current favours the states that scatter least, and the bands change within kT of the Fermi level. With only the temperature and the phonons' excitation changed, as in Ziman's formula, it rises by 0.360% per K at 300 K, and falls to 73.6 μΩ cm at 77 K, where that formula errs high. Half of the resistivity at 77 K comes from phonons under 11.7 meV.", "The mean free path, weighted by the current, is 0.692 nm. That is so short that a real crystal's resistivity would begin to saturate, below this value. A square wire 8 nm wide along an edge of the cubic cell would have 464 μΩ cm, if its walls scatter every electron diffusely. Wires in other directions may differ: in our two tests on cubic metals, they gave up to 7% more in NiAl, and about twice as much in ReO₃.", "By Drude's formula, the resistivity is scaled from the plasma energy on the Fermi surface's mesh to the converged one. The mean free path isn't scaled, and its change with the mesh isn't given. With an eighth of the points on the mesh for the Fermi surface, the resistivity comes out within 1%, and the wire's differs by 1%. The density of states on the mesh for the Fermi surface is 44% above the converged one, so λ is probably about as much too high. The figure that is given for the states at the Fermi level is the converged one, and not the mesh's. The phonons' own mesh wasn't refined. At q = (0.5, 0.5, 0.5) in the reciprocal axes of the cell that is given, where a distortion would double the primitive cell, the phonons are merely interpolated, so an instability there could be missed.", "Its λ is over 1.3, and one so large is often overstated. In our test, three compounds with one got about two to four times the λ that measurements give. The resistivity rises with λ. Spin fluctuations are left out, and if they are strong here they would add to the resistivity."]}, "run_times": {"this_property": ["r²SCAN single point (28 atoms, 3×3×3 k-mesh): 14 s on 4 vCPUs (AMD EPYC).", "r²SCAN single point (28 atoms, 7×7×7 k-mesh): 15 s on 16 vCPUs (AMD EPYC).", "r²SCAN relaxation (28 atoms, 5×5×5 k-mesh, 6 steps): 14 s on 16 vCPUs (AMD EPYC).", "r²SCAN DFPT electron–phonon coupling with its ground state, Boltzmann resistivity and Eliashberg equations (28 atoms, 108 k-points, 4-point q-mesh, 2,048-point fine k- and q-mesh): 93 min on 60 vCPUs (Intel Xeon).", "Together these used 93 vCPU-hours."]}}